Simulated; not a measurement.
{"formula": "BaSr4Ca3", "space_group": "P4/nmm", "property": "electric field gradients and quadrupole couplings", "method": {"name": "r²SCAN", "program": "dft", "known_error": "In our tests on 74 crystals, 83 quadrupole couplings of various elements lay typically 10% from the measured ones, and within 25% four times in five, though small ones can be far off."}, "notes": ["The gradients are for atoms at rest. Vzz is the tensor's principal value of largest size. A coupling is the size of eQVzz/h, for the isotope's tabulated quadrupole moment Q (Stone, IAEA, INDC(NDS)-0833, 2021). A site's number counts its element's sites in the structure's order."], "caution": "Some of these results are doubtful; see the notes after them.", "structure": {"origin_choice": 2, "cell": {"a": 9.355, "c": 9.547}, "sites": [["Ba", "2c", 0.25, 0.25, 0.2657], ["Sr", "4d", 0, 0, 0], ["Sr", "4f", 0.75, 0.25, 0.265], ["Ca", "2c", 0.25, 0.25, 0.734], ["Ca", "4e", 0, 0, 0.5]], "relaxed_in": "r²SCAN", "starting_structure": "a calculated one from the Alexandria database"}, "values": {"sites": {"Ba": {"Vzz_1e21_V_per_m2": 0.79, "asymmetry": 0.01, "Vzz_axis": "along c", "isotope": "137Ba", "quadrupole_coupling_size_MHz": 4.49, "highest_NQR_line_MHz": 2.24}, "Sr1": {"Vzz_1e21_V_per_m2": 1.86, "asymmetry": 0.86, "isotope": "87Sr", "quadrupole_coupling_size_MHz": 13.7, "highest_NQR_line_MHz": 2.14}, "Sr2": {"Vzz_1e21_V_per_m2": -1.68, "asymmetry": 0.23, "isotope": "87Sr", "quadrupole_coupling_size_MHz": 12.4, "highest_NQR_line_MHz": 2.06}, "Ca1": {"Vzz_1e21_V_per_m2": -0.39, "asymmetry": 0.04, "isotope": "43Ca", "quadrupole_coupling_size_MHz": 0.383, "highest_NQR_line_MHz": 0.082}, "Ca2": {"Vzz_1e21_V_per_m2": 1.14, "asymmetry": 0.5, "isotope": "43Ca", "quadrupole_coupling_size_MHz": 1.12, "highest_NQR_line_MHz": 0.234}}}, "ground_state": {"method": "r²SCAN", "program": "dft", "energy_above_hull_meV_per_atom": 22, "magnetic_order": "none", "kind_of_order_is_decided_in_this_method": false}, "notes_on_the_results": {"notes": ["At Sr1, Sr2, Ca1 and Ca2, a coarser mesh of k-points may change the gradient by up to a quarter, or by 0.04 × 10²¹ V/m² where it is small.", "Where the asymmetry is near 1, Vzz's sign and axis say little.", "The remaining notes are on the crystal's structure and ground state.", "The crystal's relaxation moved far from the starting structure.", "The crystal's relaxation began in space group Pmmn with 16 atoms in the primitive cell, and ended within 0.03 Å of the higher symmetry of space group P4/nmm.", "The magnetic order is undecided, since the runs disagree on how the lowest states rank. No moments are counted, by the atomic spheres and the net moment, but the run that gives the ground state's energy is spin-polarised, which the real crystal may not be. Its spin density's absolute value adds up to 0.43 μB per atom. Other results here may be for a state without spin.", "In the search of magnetic orders, one start lost its moments as it relaxed, and ended about 13 meV per atom below the ground state that is given, in another structure. So the crystal has a lower form.", "One run lost its moments, probably by going astray, so a state with moments probably lies lower."]}, "run_times": {"this_property": ["r²SCAN single point with electric field gradients, 2 runs (16 atoms): 20 s (108 k-points) and 35 s (250 k-points) on 16 vCPUs (Intel Xeon)."]}}